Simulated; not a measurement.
{"formula": "ScAl7N8", "space_group": "Cm", "property": "a dopant's or impurity's charge states, levels and formation energy", "of": {"defect": "Pd on Al's site", "site": ["Al", "2a", 0.5068, 0, 0.0055]}, "series": ["Guests on Al's site in ScAl7N8 (Cm)", "Pd on Al's site in different crystals"], "results": {"r²SCAN": {"method": {"name": "r²SCAN supercell at one k-point, searched from several starting structures in PBEsol, corrected for its size, and set against HSE06's band edges, with the energies of the states that are stable or nearly so from a larger supercell of 128 atoms", "program": "VASP 6.6.1 for the supercells and the alignment of the band edges, and our DFT code for the host's permittivities, gap in HSE06 and competing phases, with our own scripts for the search, the relaxations and the size correction", "known_error": "As it's run here, against 33 measured levels of 4d and 5d metals on a site (21 in Si or Ge), this method was 0.18 eV off on average, or 14% of the gap (35% at worst), and mostly too high, where guessing mid-gap is 26% off. Any that it didn't find in the gap (5) count as at its edge. That passed our mark. The tests of the method as it's run here weren't blind: the calculation, and our rules for which values count, were refined after results on those cases had been seen, though nothing was fitted to them. Formation energies were checked only for 8 interstitial 3d metals in Si, and were 0.43 eV (16%) from measured ones on average, and mostly too low.", "formation_energies": "They are VASP's, all lowered by 0.05 eV, which is our DFT code's difference from it on single points at a charge of −1, each with its own elements. That is because VASP's PAW files here are lighter."}, "values": {"host_band_gap_in_HSE06_eV": 5.35, "stable_charges": [2, 1, 0, -1, -2, -3], "transition_levels": [{"charges": "+2/+1", "below_conduction_band_eV": 4.51}, {"charges": "+1/0", "above_valence_band_eV": 1.58, "below_conduction_band_eV": 3.76}, {"charges": "0/-1", "above_valence_band_eV": 2.41, "below_conduction_band_eV": 2.93}, {"charges": "-1/-2", "below_conduction_band_eV": 1.95}, {"charges": "-2/-3", "above_valence_band_eV": 4.19, "below_conduction_band_eV": 1.16}], "formation_energy_with_fermi_level_at_valence_band_top_eV": {"+3": 2.56, "+2": 2.52, "+1": 3.36, "0": 4.94, "-1": 7.36, "-2": 10.75, "-3": 14.94}, "formation_energy_with_fermi_level_in_mid_gap_eV": 4.68, "growth_for_these_energies": {"favours_the_defect": "most", "chemical_potentials_from_elements_at_0_K_eV": {"Pd": -0.13, "Al": -2.23}, "in_equilibrium_with": ["the phases into which the crystal would decompose, in its place", "N₂ gas at 1000 K and 1 bar", "solid Pd₅Al₂ (structure by analogy)", "solid AlN from the Materials Project"]}, "unpaired_electrons": {"+2": 1, "+1": null, "0": null, "-1": 2, "-2": 1, "-3": 0}, "capture_of_a_carrier": {"charge_before": 0, "captures": "electron", "zero_phonon_line_eV": 2.93, "relaxation_energy_eV": 0.96, "mean_phonon_energy_meV": 54, "huang_rhys_factor": 17.6, "classical_barrier_to_nonradiative_capture_eV": 1.02, "emission_peak_if_radiative_eV": 1.97, "emission_width_at_300_K_eV": 0.61}}, "bader_charges": {"method": "Bader's partition of r²SCAN's density in our DFT code, on VASP's structures and spins, in units of e. They are usually much smaller than formal charges.", "by_the_cell's_charge": {"+2": {"guest": 1.01, "atom_that_it_replaces": 2.5, "nearest_neighbours": [{"element": "N", "count": 5, "mean_charge": -1.88, "in_the_perfect_crystal": -2.4}]}, "+1": {"guest": 0.88, "atom_that_it_replaces": 2.5, "nearest_neighbours": [{"element": "N", "count": 5, "mean_charge": -1.97, "in_the_perfect_crystal": -2.4}]}, "0": {"guest": 0.71, "atom_that_it_replaces": 2.5, "nearest_neighbours": [{"element": "N", "count": 5, "mean_charge": -2.06, "in_the_perfect_crystal": -2.4}]}, "−1": {"guest": 0.52, "atom_that_it_replaces": 2.5, "nearest_neighbours": [{"element": "N", "count": 4, "mean_charge": -2.11, "in_the_perfect_crystal": -2.42}]}, "−2": {"guest": 0.18, "atom_that_it_replaces": 2.5, "nearest_neighbours": [{"element": "N", "count": 4, "mean_charge": -2.18, "in_the_perfect_crystal": -2.42}]}, "−3": {"guest": -0.29, "atom_that_it_replaces": 2.5, "nearest_neighbours": [{"element": "Al", "count": 1, "mean_charge": 2.48, "in_the_perfect_crystal": 2.5}, {"element": "N", "count": 4, "mean_charge": -2.23, "in_the_perfect_crystal": -2.42}]}}}, "second_code": {"method": "Our DFT code repeated the stable states in r²SCAN as single points on VASP's structures and spins, with its own PAW files and its own energies of the elements. It then searched each for a lower electronic state, with the spin free and the atoms held. The structures, the band edges, any change in a larger supercell and any hydrogen-like estimate are taken from the first calculation, so those aren't checked.", "levels_above_valence_band": {"(+2/+1)": {"dft_eV": 0.85, "difference_as_percent_of_the_gap": 0.3}, "(+1/0)": {"VASP_eV": 1.58, "dft_eV": 1.57, "difference_as_percent_of_the_gap": -0.3}, "(0/−1)": {"VASP_eV": 2.41, "dft_eV": 2.38, "difference_as_percent_of_the_gap": -0.6}, "(−1/−2)": {"dft_eV": 3.37, "difference_as_percent_of_the_gap": -0.5}, "(−2/−3)": {"VASP_eV": 4.19, "difference_as_percent_of_the_gap": -0.2}}, "formation_energy_from_the_elements_in_mid_gap": {"VASP_eV": 6.82, "dft_eV": 6.78, "difference_as_percent": -0.7}, "search_by_charge": {"+2": "It found no state more than 0.05 eV lower.", "+1": "It found no state more than 0.05 eV lower.", "0": "It found no state more than 0.05 eV lower.", "−1": "It found no state more than 0.05 eV lower.", "−2": "It found no state more than 0.05 eV lower.", "−3": "It found no state more than 0.05 eV lower."}}, "g0w0": {"method": "Our DFT code ran G₀W₀ from r²SCAN, without spin–orbit coupling, on the host's own cell, with a k-mesh of 3×3×3, and on the defect's closed shells, with the supercell's 64 sites and one k-point. A closed shell's quasiparticle gives the level with the atoms held, and our own code corrects that for the cell's size, taking its charge as a point. VASP's energy of the relaxation that follows is added where an electron leaves, and subtracted where one arrives. A level that takes several electrons at once is the mean of its steps. These levels weren't converged in the cell's size or checked against measurements, and a d or f level can depend strongly on the functional from which G₀W₀ starts.", "host's_gap_eV": 5.98, "levels": {"(+2/+1)": {"r²SCAN's_level_as_percent_of_HSE06's_gap": 16, "G₀W₀'s_level_above_its_valence_band_eV": 0.88, "as_percent_of_its_gap": 15, "steps": [{"from_charge": 1, "to_charge": 2, "G₀W₀'s_level_with_the_atoms_held_eV": 0.45, "r²SCAN's_relaxation_energy_eV": 0.39, "change_in_a_larger_supercell_eV": 0.04}]}, "(+1/0)": {"r²SCAN's_level_as_percent_of_HSE06's_gap": 30, "G₀W₀'s_level_above_its_valence_band_eV": 1.71, "as_percent_of_its_gap": 29, "steps": [{"from_charge": 1, "to_charge": 0, "G₀W₀'s_level_with_the_atoms_held_eV": 2.24, "r²SCAN's_relaxation_energy_eV": 0.54}]}, "(−2/−3)": {"r²SCAN's_level_as_percent_of_HSE06's_gap": 78, "G₀W₀'s_level_above_its_valence_band_eV": 4.54, "as_percent_of_its_gap": 76, "steps": [{"from_charge": -3, "to_charge": -2, "G₀W₀'s_level_with_the_atoms_held_eV": 3.72, "r²SCAN's_relaxation_energy_eV": 0.62, "change_in_a_larger_supercell_eV": 0.2}]}}}}, "HSE06": {"method": {"name": "HSE06 supercell at one k-point, with the atoms relaxed from where r²SCAN left them after a search in PBEsol, and also from where the other hybrid did, and corrected for its size, with r²SCAN's changes of energy in a larger supercell of 128 atoms", "program": "Our DFT code, after the semilocal runs in VASP 6.6.1, with our own scripts for the search, the relaxations and the size correction", "known_error": "As it's run here, against 33 measured levels of 4d and 5d metals on a site (21 in Si or Ge), this method was 0.12 eV off on average, or 10% of the gap (32% at worst), and mostly too high, where guessing mid-gap is 26% off. Any that it didn't find in the gap (6) count as at its edge. That passed our mark. The tests of the method as it's run here weren't blind: the calculation, and our rules for which values count, were refined after results on those cases had been seen, though nothing was fitted to them."}, "values": {"host_band_gap_eV": 5.35, "stable_charges": [2, 1, 0, -1, -2, -3], "transition_levels": [{"charges": "+2/+1", "above_valence_band_eV": 0.51, "below_conduction_band_eV": 4.83}, {"charges": "+1/0", "above_valence_band_eV": 1.35, "below_conduction_band_eV": 4.0}, {"charges": "0/-1", "above_valence_band_eV": 2.15, "below_conduction_band_eV": 3.2}, {"charges": "-1/-2", "above_valence_band_eV": 3.17, "below_conduction_band_eV": 2.17}, {"charges": "-2/-3", "above_valence_band_eV": 4.17, "below_conduction_band_eV": 1.17}], "capture_of_a_carrier": {"charge_before": -2, "captures": "hole", "zero_phonon_line_eV": 3.17, "relaxation_energy_eV": 0.59, "mean_phonon_energy_meV": 68, "huang_rhys_factor": null, "classical_barrier_to_nonradiative_capture_eV": 2.86, "emission_peak_if_radiative_eV": 2.59, "emission_width_at_300_K_eV": 0.5}}}, "DD-RSH-CAM": {"method": {"name": "DD-RSH-CAM supercell at one k-point, with the atoms relaxed from where r²SCAN left them after a search in PBEsol, and corrected for its size, with r²SCAN's changes of energy in a larger supercell of 128 atoms", "program": "Our DFT code, after the semilocal runs in VASP 6.6.1, with our own scripts for the search, the relaxations and the size correction", "known_error": "As it's run here, against 31 measured levels of 4d and 5d metals on a site (21 in Si or Ge), this method was 0.17 eV off on average, or 13% of the gap (32% at worst), and mostly too high, where guessing mid-gap is 25% off. Any that it didn't find in the gap (6) count as at its edge. That passed our mark. It gave no value for 2 more. The tests of the method as it's run here weren't blind: the calculation, and our rules for which values count, were refined after results on those cases had been seen, though nothing was fitted to them."}, "values": {"host_band_gap_eV": 6.0, "stable_charges": [2, 1, 0, -1, -2, -3], "transition_levels": [{"charges": "+2/+1", "above_valence_band_eV": 0.86, "below_conduction_band_eV": 5.15}, {"charges": "+1/0", "above_valence_band_eV": 1.52, "below_conduction_band_eV": 4.49}, {"charges": "0/-1", "above_valence_band_eV": 2.57, "below_conduction_band_eV": 3.43}, {"charges": "-1/-2", "above_valence_band_eV": 3.65, "below_conduction_band_eV": 2.35}, {"charges": "-2/-3", "above_valence_band_eV": 4.99, "below_conduction_band_eV": 1.02}], "capture_of_a_carrier": {"charge_before": 0, "captures": "electron", "zero_phonon_line_eV": 3.43, "relaxation_energy_eV": 0.61, "mean_phonon_energy_meV": 78, "huang_rhys_factor": 7.8, "classical_barrier_to_nonradiative_capture_eV": 3.26, "emission_peak_if_radiative_eV": 2.82, "emission_width_at_300_K_eV": 0.54}}}}, "formation_energy_from_the_elements_in_mid_gap": {"about": "The guest comes from its element at 0 K, and any atom that it replaces returns to its own, so no compound limits their chemical potentials. The Fermi level is in the middle of HSE06's gap, and each method has its own lowest charge there. The elements have r²SCAN's structures and magnetic orders in each method, but for weak moments and moves worth under 0.05 eV, and any change that r²SCAN found in a larger supercell is added in each. Unless it's noted otherwise, the r²SCAN and rev-vdW-DF2 values are VASP's, shifted by our DFT code's difference from it on single points in r²SCAN. The HSE06 value comes from the same code and supercells as its levels, with no dispersion forces. The rev-vdW-DF2 value comes from single points in VASP on r²SCAN's structures and spins, at each charge within 0.5 eV of the lowest in r²SCAN. HSE06's and rev-vdW-DF2's formation energies haven't been checked against measurements. HSE06's value rests on elemental Pd, and a hybrid is poorly suited to a metal with partly filled d bands.", "r²SCAN": {"program": "VASP, shifted towards our DFT code", "charge": -1, "energy_eV": 6.78}, "HSE06": {"program": "our DFT code", "charge": -1, "energy_eV": 6.48, "by_charge_with_fermi_level_at_valence_band_top_eV": {"+2": 5.14, "+1": 5.65, "0": 7.0, "−1": 9.15, "−2": 12.33, "−3": 16.5}}, "rev-vdW-DF2": {"program": "VASP, shifted towards our DFT code", "charge": -1, "energy_eV": 6.67}, "agreement": {"on_the_sign": "they agree", "spread_eV": 0.3, "spread_as_percent_of_the_mean_size": 5}}, "explaining_quantities": {"about": "These are for the first supercell, and the charges that came out stable, except those whose energy is only an estimate. Each functional relaxes from the last one's structure, and stops once it's predicted to gain under 8 meV more (16 in r²SCAN, after its first step), so distances may be a few hundredths of an Å off its own minimum, or still the last one's. One k-point can split bonds that should be equal, by as much as 6% for a soft centre in a narrow gap, and so a splitting of that size doesn't show a real distortion. A guest's move off its site may be false too. Orbitals are Kohn–Sham ones at the supercell's one k-point, which misses the band edges, and count from that functional's own valence-band top with no correction for the cell's charge, so they aren't transition levels. The nearest atoms needn't all be bonded.", "host_band_edges_on_r²SCAN's_structure_with_the_mean_potentials_aligned": {"r²SCAN": {"valence_band_top_eV": 0.0, "conduction_band_bottom_eV": 4.67}, "HSE06": {"valence_band_top_eV": -0.62, "conduction_band_bottom_eV": 4.72}}, "host_static_permittivity_in_r²SCAN_principal_values": [8.4, 8.5, 10.1], "r²SCAN": {"moments_and_shares": "within VASP's atomic spheres", "nearest_atoms_of_the_replaced_atom_Å": {"N": [1.87, 1.87, 1.93, 1.95]}, "by_charge": {"+2": {"nearest_atoms_Å": {"N": [1.95, 1.95, 2.04, 2.16, 2.38]}, "guest_off_its_site_Å": 0.32, "largest_move_of_a_host_atom_Å": 0.29, "the_cell's_moment_μB": 1, "moment_on_the_guest_μB": 0.32, "highest_filled_orbital": {"eV": 0.2, "percent_on_the_guest": 30}, "lowest_empty_orbital": {"percent_on_the_guest": 40}}, "+1": {"is_settled": false, "nearest_atoms_Å": {"N": [2.02, 2.02, 2.06, 2.17, 2.38]}, "guest_off_its_site_Å": 0.35, "largest_move_of_a_host_atom_Å": 0.35, "the_cell's_moment_μB": 0, "highest_filled_orbital": {"eV": 0.67, "percent_on_the_guest": 39}, "lowest_empty_orbital": {"eV": 1.27, "percent_on_the_guest": 47}}, "0": {"is_settled": false, "nearest_atoms_Å": {"N": [2.11, 2.12, 2.12, 2.17, 2.41]}, "guest_off_its_site_Å": 0.32, "largest_move_of_a_host_atom_Å": 0.4, "the_cell's_moment_μB": 1, "moment_on_the_guest_μB": 0.43, "highest_filled_orbital": {"eV": 1.03, "percent_on_the_guest": 49}, "lowest_empty_orbital": {"eV": 1.9, "percent_on_the_guest": 53}}, "-1": {"nearest_atoms_Å": {"N": [2.15, 2.15, 2.15, 2.25]}, "guest_off_its_site_Å": 0.15, "largest_move_of_a_host_atom_Å": 0.37, "the_cell's_moment_μB": 2, "moment_on_the_guest_μB": 1.03, "highest_filled_orbital": {"eV": 1.48, "percent_on_the_guest": 57}, "lowest_empty_orbital": {"eV": 2.18, "percent_on_the_guest": 59}}, "-2": {"nearest_atoms_Å": {"N": [2.15, 2.21, 2.27, 2.33]}, "guest_off_its_site_Å": 0.31, "largest_move_of_a_host_atom_Å": 0.52, "the_cell's_moment_μB": 1, "moment_on_the_guest_μB": 0.6, "highest_filled_orbital": {"eV": 2.01, "percent_on_the_guest": 65}, "lowest_empty_orbital": {"eV": 2.47, "percent_on_the_guest": 70}}, "-3": {"nearest_atoms_Å": {"N": [2.23, 2.23, 2.39, 2.41], "Al": [2.64]}, "guest_off_its_site_Å": 0.42, "largest_move_of_a_host_atom_Å": 0.57, "the_cell's_moment_μB": 0, "highest_filled_orbital": {"eV": 2.32, "percent_on_the_guest": 78}, "lowest_empty_orbital": {"eV": 5.34, "percent_on_the_guest": 5}}}}, "HSE06": {"moments_and_shares": "Hirshfeld's and Voronoi's, in our DFT code", "nearest_atoms_of_the_replaced_atom_Å": {"N": [1.88, 1.88, 1.93, 1.96]}, "by_charge": {"+2": {"nearest_atoms_Å": {"N": [1.92, 1.92, 2.03, 2.13, 2.38]}, "guest_off_its_site_Å": 0.33, "largest_move_of_a_host_atom_Å": 0.3, "the_cell's_moment_μB": 1, "moment_on_the_guest_μB": 0.34, "highest_filled_orbital": {"eV": 0.07, "percent_on_the_guest": 18}, "lowest_empty_orbital": {"eV": 1.64, "percent_on_the_guest": 31}}, "+1": {"nearest_atoms_Å": {"N": [1.99, 1.99, 2.04, 2.15, 2.37]}, "guest_off_its_site_Å": 0.35, "largest_move_of_a_host_atom_Å": 0.32, "the_cell's_moment_μB": 0, "highest_filled_orbital": {"eV": 0.58, "percent_on_the_guest": 25}, "lowest_empty_orbital": {"eV": 2.21, "percent_on_the_guest": 35}}, "0": {"nearest_atoms_Å": {"N": [2.09, 2.1, 2.1, 2.14, 2.4]}, "guest_off_its_site_Å": 0.32, "largest_move_of_a_host_atom_Å": 0.37, "the_cell's_moment_μB": 1, "moment_on_the_guest_μB": 0.46, "highest_filled_orbital": {"eV": 0.94, "percent_on_the_guest": 30}, "lowest_empty_orbital": {"eV": 2.82, "percent_on_the_guest": 41}}, "-1": {"nearest_atoms_Å": {"N": [2.12, 2.12, 2.15, 2.24]}, "guest_off_its_site_Å": 0.13, "largest_move_of_a_host_atom_Å": 0.35, "the_cell's_moment_μB": 2, "moment_on_the_guest_μB": 1.11, "highest_filled_orbital": {"eV": 1.33, "percent_on_the_guest": 38}, "lowest_empty_orbital": {"eV": 3.12, "percent_on_the_guest": 47}}, "-2": {"nearest_atoms_Å": {"N": [2.17, 2.21, 2.22, 2.34]}, "guest_off_its_site_Å": 0.26, "largest_move_of_a_host_atom_Å": 0.49, "the_cell's_moment_μB": 1, "moment_on_the_guest_μB": 0.69, "highest_filled_orbital": {"eV": 1.85, "percent_on_the_guest": 45}, "lowest_empty_orbital": {"eV": 3.71, "percent_on_the_guest": 61}}, "-3": {"nearest_atoms_Å": {"N": [2.21, 2.22, 2.4, 2.42], "Al": [2.65]}, "guest_off_its_site_Å": 0.41, "largest_move_of_a_host_atom_Å": 0.54, "the_cell's_moment_μB": 0, "highest_filled_orbital": {"eV": 2.24, "percent_on_the_guest": 55}, "lowest_empty_orbital": {"eV": 6.17, "percent_on_the_guest": 4}}}}, "DD-RSH-CAM": {"moments_and_shares": "Hirshfeld's and Voronoi's, in our DFT code", "nearest_atoms_of_the_replaced_atom_Å": {"N": [1.87, 1.87, 1.94, 1.96]}, "by_charge": {"+2": {"nearest_atoms_Å": {"N": [1.92, 1.92, 2.07, 2.11, 2.39]}, "guest_off_its_site_Å": 0.3, "largest_move_of_a_host_atom_Å": 0.3, "the_cell's_moment_μB": 1, "moment_on_the_guest_μB": 0.31, "highest_filled_orbital": {"eV": -0.11, "percent_on_the_guest": 8}, "lowest_empty_orbital": {"eV": 2.57, "percent_on_the_guest": 29}}, "+1": {"nearest_atoms_Å": {"N": [2.03, 2.03, 2.08, 2.11, 2.42]}, "guest_off_its_site_Å": 0.27, "largest_move_of_a_host_atom_Å": 0.3, "the_cell's_moment_μB": 2, "moment_on_the_guest_μB": 0.83, "highest_filled_orbital": {"eV": 0.32, "percent_on_the_guest": 24}, "lowest_empty_orbital": {"eV": 3.16, "percent_on_the_guest": 38}}, "0": {"nearest_atoms_Å": {"N": [2.07, 2.07, 2.11, 2.15]}, "guest_off_its_site_Å": 0.05, "largest_move_of_a_host_atom_Å": 0.22, "the_cell's_moment_μB": 3, "moment_on_the_guest_μB": 1.48, "highest_filled_orbital": {"eV": 0.38, "percent_on_the_guest": 22}, "lowest_empty_orbital": {"eV": 3.61, "percent_on_the_guest": 45}}, "-1": {"nearest_atoms_Å": {"N": [2.13, 2.13, 2.18, 2.25]}, "guest_off_its_site_Å": 0.11, "largest_move_of_a_host_atom_Å": 0.35, "the_cell's_moment_μB": 2, "moment_on_the_guest_μB": 1.24, "highest_filled_orbital": {"eV": 1.2, "percent_on_the_guest": 31}, "lowest_empty_orbital": {"eV": 4.22, "percent_on_the_guest": 50}}, "-2": {"nearest_atoms_Å": {"N": [2.19, 2.26, 2.28, 2.31]}, "guest_off_its_site_Å": 0.19, "largest_move_of_a_host_atom_Å": 0.43, "the_cell's_moment_μB": 1, "moment_on_the_guest_μB": 0.8, "highest_filled_orbital": {"eV": 1.72, "percent_on_the_guest": 39}, "lowest_empty_orbital": {"eV": 5.3, "percent_on_the_guest": 67}}, "-3": {"nearest_atoms_Å": {"N": [2.21, 2.25, 2.45, 2.47], "Al": [2.64]}, "guest_off_its_site_Å": 0.44, "largest_move_of_a_host_atom_Å": 0.56, "the_cell's_moment_μB": 0, "highest_filled_orbital": {"eV": 2.26, "percent_on_the_guest": 51}, "lowest_empty_orbital": {"eV": 7.0, "percent_on_the_guest": 5}}}}}, "structure": {"host": {"relaxed_in": "r²SCAN", "relaxed_by": "our DFT code", "cell": {"a": 10.037, "b": 6.322, "c": 7.426, "beta": 132.42}, "sites": [["Sc", "2a", 0, 0, 0], ["Al", "2a", 0.0914, 0, 0.6677], ["Al", "2a", 0.5068, 0, 0.0055], ["Al", "2a", 0.5827, 0, 0.6645], ["Al", "4b", 0.2545, 0.253, 0.5017], ["Al", "4b", 0.3413, 0.2476, 0.1728], ["N", "2a", 0.2063, 0, 1.0004], ["N", "2a", 0.2828, 0, 0.6684], ["N", "2a", 0.7005, 0, 0.0034], ["N", "2a", 0.7621, 0, 0.6476], ["N", "4b", 0.0329, 0.2643, 0.1804], ["N", "4b", 0.4455, 0.2523, 0.5034]], "starting_structure": "an ordered model of a disordered alloy, made by putting other elements into a structure from the Materials Project or the Crystallography Open Database and relaxing it with the learned potential PET-OMat"}, "defect_in_r²SCAN": {"supercell_vectors_Å": [[-5.012, 6.322, 5.48], [5.012, 6.322, -5.48], [-5.026, 6.322, -5.484]], "the_16_nearest_atoms_from_the_guest_by_charge_Å": {"+2": [["N", -0.33, -1.51, 1.2], ["N", -0.33, 1.51, 1.2], ["N", -0.26, 0.0, -2.03], ["N", 2.16, 0.0, 0.05], ["N", -2.38, 0.0, 0.02], ["Al", -2.16, 0.0, -1.9], ["Al", -2.21, -1.62, 1.06], ["Al", -2.21, 1.62, 1.06], ["Sc", 0.29, -3.16, 0.06], ["Sc", 0.29, 3.16, 0.06], ["Al", 0.36, -1.67, -2.74], ["Al", 0.36, 1.67, -2.74], ["Al", 2.76, 0.0, -1.8], ["Al", 0.39, -1.55, 2.92], ["Al", 0.39, 1.56, 2.92], ["Al", 2.82, -1.58, 1.0]], "+1, not settled": [["N", -0.32, -1.51, 1.31], ["N", -0.32, 1.51, 1.31], ["N", -0.26, 0.0, -2.05], ["N", 2.17, 0.0, 0.1], ["N", -2.38, 0.0, 0.08], ["Al", -2.15, 0.0, -1.85], ["Al", -2.19, 1.6, 1.14], ["Al", -2.18, -1.61, 1.14], ["Sc", 0.28, 3.12, 0.13], ["Sc", 0.27, -3.12, 0.13], ["Al", 0.35, 1.67, -2.68], ["Al", 0.35, -1.67, -2.68], ["Al", 2.76, 0.0, -1.73], ["Al", 2.81, 1.57, 1.07], ["Al", 2.81, -1.57, 1.07], ["Al", 0.36, 1.54, 3.01]], "0, not settled": [["N", -0.3, 0.0, -2.09], ["N", -0.36, -1.61, 1.33], ["N", -0.36, 1.62, 1.33], ["N", 2.16, 0.0, 0.11], ["N", -2.4, 0.0, 0.09], ["Al", -2.16, 0.0, -1.83], ["Al", -2.19, -1.61, 1.15], ["Al", -2.19, 1.62, 1.15], ["Sc", 0.24, -3.12, 0.13], ["Sc", 0.24, 3.12, 0.13], ["Al", 0.3, -1.65, -2.67], ["Al", 0.3, 1.66, -2.67], ["Al", 2.73, 0.0, -1.72], ["Al", 2.77, -1.56, 1.08], ["Al", 2.77, 1.56, 1.08], ["Al", 0.32, -1.56, 3.0]], "-1": [["N", -0.68, 1.58, 1.29], ["N", -0.68, -1.58, 1.29], ["N", -0.6, 0.0, -2.07], ["N", 2.25, 0.0, 0.12], ["N", -2.96, 0.0, 0.09], ["Al", -2.46, 0.0, -1.76], ["Al", 2.52, 0.0, -1.75], ["Sc", -0.01, -3.07, 0.13], ["Sc", -0.02, 3.08, 0.13], ["Al", 0.03, -1.63, -2.68], ["Al", 0.03, 1.63, -2.68], ["Al", -2.51, 1.56, 1.1], ["Al", -2.51, -1.55, 1.1], ["Al", 2.58, -1.58, 1.08], ["Al", 2.59, 1.59, 1.08], ["Al", 0.04, -1.56, 2.95]], "-2": [["N", -1.09, -1.47, 1.14], ["N", 2.2, 0.17, -0.01], ["N", -0.93, 0.12, -2.07], ["N", -1.01, 1.76, 1.14], ["Al", 2.31, -1.46, 0.94], ["Sc", -0.3, -2.89, 0.0], ["Al", 2.25, 0.13, -1.88], ["Al", 2.32, 1.75, 0.96], ["Al", -0.28, -1.47, -2.75], ["Al", -0.3, -1.43, 2.77], ["Sc", -0.31, 3.19, 0.01], ["Al", -0.29, 1.72, -2.74], ["Al", -0.28, 1.71, 2.78], ["Al", -2.78, 0.13, -1.82], ["Al", -2.89, -1.42, 0.96], ["N", -3.36, 0.14, -0.01]], "-3": [["N", -1.06, 0.03, -1.96], ["N", 2.21, 0.03, 0.31], ["N", -1.08, -1.61, 1.4], ["N", -1.07, 1.65, 1.4], ["Al", 2.13, 0.02, -1.57], ["Al", -0.32, -1.56, -2.48], ["Al", -0.33, 1.61, -2.49], ["Sc", -0.33, -2.99, 0.24], ["Al", 2.27, -1.58, 1.22], ["Al", 2.28, 1.63, 1.22], ["Sc", -0.33, 3.04, 0.24], ["Al", -2.85, 0.02, -1.59], ["N", 1.61, -1.59, -2.51], ["N", 1.61, 1.64, -2.51], ["Al", -0.32, -1.54, 3.02], ["N", -3.4, 0.02, 0.23]]}}}, "notes": {"on all the methods": ["Charges from +3 to −3 were calculated, in a supercell of 64 atoms whose images lie 9.8 Å apart. There, at one mean-value k-point, away from Γ, VASP relaxed 178 defect structures with PBEsol, and then, with r²SCAN, the best at each charge that the defect held. A relaxation stops, often at its first step in the second functional, once it is predicted to gain under 4 meV more in the first or 8 meV in the second (16 after its first step), and that gain is counted. One that runs out of steps may have up to 50 meV left. The size correction (after Kumagai and Oba) uses a static permittivity of 8.4 to 10.1 by axis. Of the structures in PBEsol, 44 began from random distortions on the reported site, at charges of +3, +2, +1, 0, −1, −2 and −3. Where PBEsol left other forms near the best there, the lowest few were relaxed in r²SCAN too. Last, eight in PBEsol began from the best structure of a nearby charge. That stage found no clearly lower state that is counted. Since the first supercell's size can decide between close structures, one more of them, at a charge of −2, was relaxed in r²SCAN in a larger one too. No clearly lower state came of that. Each of three sites of Al had its own search through the charges. The numbers here are for the site Al2, on which the defect costs least in r²SCAN, to within 0.05 eV, at a charge of 0. Of the five sites that Al has, only three were calculated.", "The levels on the other sites are only for information, and are from r²SCAN's energies in the first supercell, counted from HSE06's valence-band top.", "Only the nearest neighbours are listed, so longer bonds may be left out.", "An element's sites are numbered in the order in which the structure lists them.", "Every value leaves out spin–orbit coupling, which in r²SCAN hardly changes the host's gap.", "The host was relaxed with its symmetry kept. On a coarser k-mesh that both codes took, VASP's gap with the supercell's PAW files differs from our DFT code's in HSE06 by −0.011 eV (−0.2%), and in DD-RSH-CAM by −0.051 eV (−0.8%). The conduction-band bottom is set by our DFT code's gap, so depths below it from VASP's cells would change by as much against VASP's own.", "DD-RSH-CAM's share of exact exchange comes from the electronic permittivity in r²SCAN, and wasn't made self-consistent. Fitted to the screening in the random-phase approximation on r²SCAN's bands, its inverse range is 1.42 Å⁻¹.", "The search can still miss a lower structure. In 91 settled defects of a random sample, twelve further random starting structures at each charge that they held lowered the least energy at some Fermi level by over 0.1 eV in 11, in r²SCAN's first supercell. The median of those falls was 0.4 eV (17% of the gap), and the largest 1.9 eV. Counting unstable charges too, 27 of 424 states fell by over 0.1 eV. This record's values include no such further random structures.", "To scale any error here, 0.1 eV is 1.9% of this crystal's gap in HSE06. The tests and other runs of ours that the methods' notes cite mostly used earlier builds of the programs."], "on r²SCAN": ["Aligned by the mean electrostatic potential, HSE06's valence-band top lies 0.62 eV below r²SCAN's, and its conduction-band bottom 0.05 eV above r²SCAN's, whose gap is 4.67 eV with the supercell's settings. Unless it is said below, a deep level stays put while those edges move, so its depth changes by that edge's shift.", "With r²SCAN, VASP also relaxed the states that are stable or nearly so in a larger supercell, of 128 atoms whose images lie 11.9 Å apart, and corrected them likewise. That changed their energies by +0.01 eV at +3, +0.01 eV at +2, +0.05 eV at +1, +0.05 eV at 0, +0.07 eV at −1, +0.19 eV at −2 and +0.40 eV at −3. The results include those changes, while the structures and the relaxation that follows a capture are the first cell's. Any other charge takes the change of the nearest one that was repeated. Counting from the valence-band top, the first cell alone gave (+2/+1) at 0.79 eV; (+1/0) at 1.58 eV; (0/−1) at 2.40 eV; (−1/−2) at 3.27 eV; (−2/−3) at 3.99 eV. A still larger cell might move (−1/−2) and (−2/−3) by up to as much again, either way.", "At a charge of −1, with two unpaired electrons and 61% of the atoms' spin on one Pd, it has 4 N at 2.15 to 2.25 Å, where Al had 4 N at 1.87 to 1.95 Å. At a charge of −2, with one unpaired electron and 70% of the atoms' spin on one Pd, it has 4 N at 2.15 to 2.33 Å, where Al had 4 N at 1.87 to 1.95 Å, and lies 0.3 Å off the site. At a charge of 0, with one unpaired electron and 52% of the atoms' spin on one Pd, it has 5 N at 2.11 to 2.41 Å, where Al had 4 N at 1.87 to 1.95 Å, and lies 0.3 Å off the site. At a charge of +1, it has 5 N at 2.02 to 2.38 Å, where Al had 4 N at 1.87 to 1.95 Å, and lies 0.3 Å off the site. At a charge of −3, it has 4 N at 2.23 to 2.41 Å and 1 Al at 2.64 Å, where Al had 4 N at 1.87 to 1.95 Å, and lies 0.4 Å off the site.", "These energies put the crystal 84 meV per atom above its competing phases of other formulas, so it is taken as level with them, which narrows the chemical potentials' range or fixes them.", "At a charge of 0 the defect can capture an electron from the conduction-band bottom, which frees 2.93 eV. The atoms then move, by 3.8 amu^½ Å in mass-weighted distance, and give 0.96 eV to phonons, so the emission peaks at 1.97 eV. Of that relaxation, 0.23 eV is the correction for the cell's size, mostly for the ions' polarisation beyond it. The motion and its forces are only those within the cell. By the forces that set off that motion, the phonons' mean energy is 54 meV, and so the Huang–Rhys factor is 18. That makes the band 0.54 eV wide at half its height in the cold, and 0.61 eV at 300 K. The two states' parabolas cross 1.0 eV up, which is the classical barrier to capture without light. Any error in HSE06's gap passes into these energies. Stiff modes rule the phonons' mean energy, so the Huang–Rhys factor is a lower bound. This isn't the light of a transition within Pd's own d or f shells, which wasn't calculated. In our tests of an earlier version of this method in GaN, emission peaks were 0.15 to 0.9 eV too low, or 4 to 26% of its gap.", "Where Pd has a partly filled d or f shell, its levels are less sure, since r²SCAN misplaces such a shell. The spin isn't settled, since in the first supercell, with two unpaired electrons the charge of +1 lies only about 0.03 eV higher than with none; and with three unpaired electrons the charge of 0 lies only about 0.02 eV higher than with one.", "N₂ is taken as no richer than at 1000 K and 1 bar, and all else is at 0 K. With the Fermi level less than 0.37 eV below the conduction-band bottom its energy is below zero, so it would form until it had pushed the Fermi level back. No growth is in equilibrium with so unstable a crystal. ", "The size correction reaches 2.1 eV in the first supercell, so the energy at a charge of +3 and −3 is less sure. Its structure at a charge of +2 isn't described here, and may differ by bonds that are broken or made. HSE06 often makes so wide a gap too narrow, by a few tenths of an eV or, in the widest, by over 2 eV, so levels may lie further from one edge or both than is given, and one just inside the true gap may be missed. The edges' error also passes into the formation energies of charged states, and of those with a shallow or localised carrier.", "The chemical potentials rest on energies at 0 K in r²SCAN, by our DFT code, of the elements, the host and any competing phases, each relaxed within its symmetry and searched for lower magnetic states in small cells. Those phases were picked from lists of known and predicted crystals by earlier calculations and learned potentials' estimates, so one may have been missed. Unmeasured cells that seem to be only the host with a little of the guest weren't counted.", "The potentials depend on a compound of which our lists have no measured structure. If it isn't really so stable, the defect would usually cost less."], "on HSE06": ["Our DFT code then relaxed the perfect cell and eleven of the defect's structures in HSE06, on the same lattice. The perfect cell's atoms moved by up to 0.01 Å, which gained 0.01 eV, and the defect's structures were given the same moves beforehand. The valence-band top and the gap of 5.35 eV are HSE06's by our DFT code for the crystal's own cell, whose atoms were relaxed likewise, but on a k-mesh and with its symmetry kept. That hardly changed the gap.", "At each structure's end our DFT code searched for a lower electronic state, with the net spin free. The atoms were held in that search, so it can miss a state that is lower only once they have moved. For the states that count it found none more than 0.03 eV lower.", "At a charge of +1 the defect was also relaxed from the structure and spin that it has in DD-RSH-CAM, which gave no clearly lower state that it holds tightly. At a charge of 0 the defect was also relaxed from the structure and spin that it has in DD-RSH-CAM, which gave no clearly lower state that it holds tightly.", "With r²SCAN, VASP also relaxed the states that are stable or nearly so in a larger supercell, of 128 atoms whose images lie 11.9 Å apart, and corrected them likewise. That changed their energies by +0.01 eV at +3, +0.01 eV at +2, +0.05 eV at +1, +0.05 eV at 0, +0.07 eV at −1, +0.19 eV at −2 and +0.40 eV at −3. HSE06 wasn't run in that cell, and its energies at those charges are given the same changes. A still larger cell might move a level by up to as much again, either way. Any other charge takes the change of the nearest one that was repeated.", "As the Fermi level rises through the gap, the defect's charge goes from +2 to +1, then 0, then −1, then −2, then −3. (+2/+1) lies 0.51 eV above the valence-band top and 4.83 eV below the conduction-band bottom. (+1/0) lies 1.35 eV above the valence-band top and 4.00 eV below the conduction-band bottom. (0/−1) lies 2.15 eV above the valence-band top and 3.20 eV below the conduction-band bottom. (−1/−2) lies 3.17 eV above the valence-band top and 2.17 eV below the conduction-band bottom. (−2/−3) lies 4.17 eV above the valence-band top and 1.17 eV below the conduction-band bottom.", "Counting from the valence-band top, the study from r²SCAN's energies, in the same gap, has (+2/+1) at 0.83 eV; (+1/0) at 1.58 eV; (0/−1) at 2.41 eV; (−1/−2) at 3.40 eV; (−2/−3) at 4.19 eV.", "At a charge of −1, with two unpaired electrons and 55% of the atoms' spin on one Pd, it has 4 N at 2.12 to 2.24 Å, where Al had 4 N at 1.88 to 1.95 Å. At a charge of 0, with one unpaired electron and 45% of the atoms' spin on one Pd, it has 5 N at 2.09 to 2.40 Å, where Al had 4 N at 1.88 to 1.95 Å, and lies 0.3 Å off the site. At a charge of −2, with one unpaired electron and 68% of the atoms' spin on one Pd, it has 4 N at 2.17 to 2.34 Å, where Al had 4 N at 1.88 to 1.95 Å, and lies 0.3 Å off the site. At a charge of +1, it has 5 N at 1.99 to 2.37 Å, where Al had 4 N at 1.88 to 1.95 Å, and lies 0.4 Å off the site. At a charge of −3, it has 4 N at 2.21 to 2.42 Å and 1 Al at 2.65 Å, where Al had 4 N at 1.88 to 1.95 Å, and lies 0.4 Å off the site.", "The defect's own relaxation in HSE06 gained 0.07 eV at +3, 0.03 eV at +2, 0.02 eV at +1, 0.02 eV at 0, 0.01 eV at −1, 0.03 eV at −2 and 0.01 eV at −3.", "At a charge of −2 the defect can capture a hole from the valence-band top, which frees 3.17 eV. The atoms then move, by 3.5 amu^½ Å in mass-weighted distance, and give 0.59 eV to phonons, so the emission peaks at 2.59 eV. Of that relaxation, 0.21 eV is the correction for the cell's size, mostly for the ions' polarisation beyond it. The motion and its forces are only those within the cell. By the forces that set off that motion, the phonons' mean energy is 68 meV. That makes the band 0.47 eV wide at half its height in the cold, and 0.50 eV at 300 K. The two states' parabolas cross 2.9 eV up, which is the classical barrier to capture without light. Any error in HSE06's gap passes into these energies. Stiff modes rule the phonons' mean energy, and far softer ones the atoms' motion, so that Huang–Rhys factor can't be trusted. This isn't the light of a transition within Pd's own d or f shells, which wasn't calculated. This hybrid's light, as it's calculated here, wasn't checked against measurement.", "Where Pd has a partly filled d or f shell, its levels are less sure, since its starting structures and spins come from semilocal functionals, and a hybrid too can misplace such a shell.", "HSE06 often makes so wide a gap too narrow, by a few tenths of an eV or, in the widest, by over 2 eV, so levels may lie further from one edge or both than is given, and one just inside the true gap may be missed."], "on DD-RSH-CAM": ["Our DFT code then relaxed the perfect cell and nine of the defect's structures in DD-RSH-CAM, on the same lattice. The perfect cell's atoms moved by up to 0.01 Å, which gained 0.01 eV, and the defect's structures were given the same moves beforehand. The valence-band top and the gap of 6.00 eV are DD-RSH-CAM's by our DFT code for the crystal's own cell, whose atoms were relaxed likewise, but on a k-mesh and with its symmetry kept. That hardly changed the gap. DD-RSH-CAM's share of exact exchange falls from 100% at short range to 22% at long range, which is the inverse of the crystal's electronic permittivity, and is half way between at 0.3 Å.", "At each structure's end our DFT code searched for a lower electronic state, with the net spin free. The atoms were held in that search, so it can miss a state that is lower only once they have moved. For the states that count it found none more than 0.03 eV lower.", "With r²SCAN, VASP also relaxed the states that are stable or nearly so in a larger supercell, of 128 atoms whose images lie 11.9 Å apart, and corrected them likewise. That changed their energies by +0.01 eV at +3, +0.01 eV at +2, +0.05 eV at +1, +0.05 eV at 0, +0.07 eV at −1, +0.19 eV at −2 and +0.40 eV at −3. DD-RSH-CAM wasn't run in that cell, and its energies at those charges are given the same changes. A still larger cell might move a level by up to as much again, either way. Any other charge takes the change of the nearest one that was repeated.", "As the Fermi level rises through the gap, the defect's charge goes from +2 to +1, then 0, then −1, then −2, then −3. (+2/+1) lies 0.86 eV above the valence-band top and 5.15 eV below the conduction-band bottom. (+1/0) lies 1.52 eV above the valence-band top and 4.49 eV below the conduction-band bottom. (0/−1) lies 2.57 eV above the valence-band top and 3.43 eV below the conduction-band bottom. (−1/−2) lies 3.65 eV above the valence-band top and 2.35 eV below the conduction-band bottom. (−2/−3) lies 4.99 eV above the valence-band top and 1.02 eV below the conduction-band bottom.", "Counting from the valence-band top, the study from r²SCAN's energies, in HSE06's gap of 5.3 eV, has (+2/+1) at 0.83 eV; (+1/0) at 1.58 eV; (0/−1) at 2.41 eV; (−1/−2) at 3.40 eV; (−2/−3) at 4.19 eV. That puts (+2/+1) 4.51 eV, (+1/0) 3.76 eV, (0/−1) 2.93 eV, (−1/−2) 1.95 eV and (−2/−3) 1.16 eV below HSE06's conduction-band bottom.", "At a charge of −1, with two unpaired electrons and 62% of the atoms' spin on one Pd, it has 4 N at 2.13 to 2.25 Å, where Al had 4 N at 1.87 to 1.96 Å. At a charge of 0, with three unpaired electrons and 49% of the atoms' spin on one Pd, it has 4 N at 2.07 to 2.15 Å, where Al had 4 N at 1.87 to 1.96 Å. At a charge of −2, with one unpaired electron and 77% of the atoms' spin on one Pd, it has 4 N at 2.19 to 2.31 Å, where Al had 4 N at 1.87 to 1.96 Å. At a charge of +1, with two unpaired electrons and 39% of the atoms' spin on one Pd, it has 5 N at 2.03 to 2.42 Å, where Al had 4 N at 1.87 to 1.96 Å, and lies 0.3 Å off the site. At a charge of −3, it has 4 N at 2.21 to 2.47 Å and 1 Al at 2.64 Å, where Al had 4 N at 1.87 to 1.96 Å, and lies 0.4 Å off the site.", "The defect's own relaxation in DD-RSH-CAM gained 0.13 eV at +3, 0.06 eV at +2, 0.02 eV at +1, 0.01 eV at 0, 0.02 eV at −1, 0.11 eV at −2 and 0.03 eV at −3.", "At a charge of 0 the defect can capture an electron from the conduction-band bottom, which frees 3.43 eV. The atoms then move, by 1.4 amu^½ Å in mass-weighted distance, and give 0.61 eV to phonons, so the emission peaks at 2.82 eV. Of that relaxation, 0.24 eV is the correction for the cell's size, mostly for the ions' polarisation beyond it. The motion and its forces are only those within the cell. By the forces that set off that motion, the phonons' mean energy is 78 meV, and so the Huang–Rhys factor is 7.8. That makes the band 0.51 eV wide at half its height in the cold, and 0.54 eV at 300 K. The two states' parabolas cross 3.3 eV up, which is the classical barrier to capture without light. Any error in DD-RSH-CAM's gap passes into these energies. Stiff modes rule the phonons' mean energy, so the Huang–Rhys factor is a lower bound. This isn't the light of a transition within Pd's own d or f shells, which wasn't calculated. This hybrid's light, as it's calculated here, wasn't checked against measurement.", "Where Pd has a partly filled d or f shell, its levels are less sure, since its starting structures and spins come from semilocal functionals, and a hybrid too can misplace such a shell.", "The search can miss holes that are trapped on separate anions, and the hybrid was given a further start for them only where its notes say so, on one choice of atoms. So a state with several holes may lie lower than any here, by some tenths of an eV or more, which would move or add levels on the valence band's side."]}, "run_times": ["HSE06 single point, with a search for lower states, in our DFT code, 2 runs (64 atoms): 113 to 384 s each on 8 vCPUs (AMD EPYC, Intel Xeon).", "HSE06 relaxation, with a search for lower states, in our DFT code, 12 runs (64 atoms): 65 to 914 s each on 8 vCPUs (AMD EPYC, Intel Xeon).", "HSE06 band edges of the host in our DFT code (16 atoms): 15 s on 16 vCPUs (AMD EPYC).", "HSE06 relaxation of the host's own cell in our DFT code (16 atoms): 73 s on 8 vCPUs (Intel Xeon).", "HSE06 band edges of the host in our DFT code (16 atoms): 43 s on 8 vCPUs (AMD EPYC).", "DD-RSH-CAM single point, with a search for lower states, in our DFT code, 2 runs (64 atoms): 198 to 1,257 s each on 8 vCPUs (AMD EPYC, Intel Xeon).", "DD-RSH-CAM relaxation, with a search for lower states, in our DFT code, 10 runs (64 atoms): 95 to 1,523 s each on 8 vCPUs (AMD EPYC, Intel Xeon).", "DD-RSH-CAM band edges of the host in our DFT code (16 atoms): 23 s on 16 vCPUs (AMD EPYC).", "DD-RSH-CAM relaxation of the host's own cell in our DFT code (16 atoms): 127 s on 8 vCPUs (Intel Xeon).", "DD-RSH-CAM band edges of the host in our DFT code (16 atoms): 192 s on 8 vCPUs (Intel Xeon).", "HSE06 single point of a reference in our DFT code, 2 runs (1 atoms): 12 to 34 s each on 8 vCPUs (AMD EPYC, Intel Xeon).", "r²SCAN single point, with a search for lower states, in our DFT code, 7 runs (64 atoms): 20 to 204 s each on 8 vCPUs (AMD EPYC, Intel Xeon).", "r²SCAN single point of a reference in our DFT code, 2 runs (1 atoms): 3 s each on 8 vCPUs (AMD EPYC).", "G₀W₀ of the host in our DFT code (16 atoms): 19 s on 16 vCPUs (AMD EPYC).", "G₀W₀ of a doped supercell in our DFT code, 2 runs (64 atoms): 41 to 92 s each on 16 vCPUs (Intel Xeon)."]}